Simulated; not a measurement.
{"formula": "Ca6Ge2NF", "space_group": "Fm-3m", "property": "relaxed structure and formation energy", "method": {"name": "r²SCAN", "program": "dft", "known_error": "On compounds other than oxides and halides in our tests, it missed measured formation enthalpies by 0.06 eV per atom and volumes by 1.6% on average. Its competing phases and elements may have used one too. Put on one zero, their energies agreed within 0.13 meV per atom in nine of ten, but about one magnetic run in fifty ended in another state."}, "notes": ["A learned potential took the relaxation's first steps, and DFT finished it. No distortion of lower symmetry was looked for, except any that an order of spins or orbitals brings, so the crystal may be unstable against one.", "The hull is built from a list of measured and predicted phases of these elements, in the same method. Most of those were relaxed by a learned potential and then loosely by DFT, which in a few left the potential's cell as it was.", "The formation energy is relative to fcc Ca, diamond Ge, N₂ molecules and F₂ molecules.", "Our list of phases has no other structure of this formula, so none was compared."], "caution": "Some of these results are doubtful; see the notes after them.", "structure": {"cell": {"a": 9.545}, "sites": [["Ca", "24e", 0.2424, 0, 0], ["Ge", "8c", 0.25, 0.25, 0.25], ["N", "4a", 0, 0, 0], ["F", "4b", 0.5, 0.5, 0.5]], "relaxed_in": "r²SCAN", "before_relaxation": {"source": "a calculated one from the Alexandria database", "space_group": "Fm-3m", "cell": {"a": 9.628}, "sites": [["Ca", "24e", 0.242, 0, 0], ["Ge", "8c", 0.25, 0.25, 0.25], ["N", "4a", 0, 0, 0], ["F", "4b", 0.5, 0.5, 0.5]]}}, "values": {"formation_energy_eV_per_atom": -1.348, "energy_above_hull_meV_per_atom": 0, "cohesive_energy_eV_per_atom": 3.94, "band_gap_eV": 0.44, "gap_is_direct": true, "least_direct_gap_eV": 0.44, "density_g_per_cm3": 3.2, "volume_Å3_per_atom": 21.74, "magnetic_order": "none", "dimensions_of_bonding": 3, "is_polar": false, "nearest_neighbours_Å": {"Ca–N": 2.31, "Ca–F": 2.46, "Ca–Ge": 3.38}, "neighbours": {"Ca": "1 N at 2.31 Å, 1 F at 2.46 Å (N–Ca–F 180°), 4 Ca at 3.27 Å and 4 Ge at 3.38 Å", "Ge": "12 Ca at 3.38 Å [cuboctahedron]", "N": "6 Ca at 2.31 Å [NCa₆ octahedron]", "F": "6 Ca at 2.46 Å [FCa₆ octahedron]"}, "lowest_mixture_of_other_formulas": [{"formula": "Ca2Ge", "space_group": "Pnma", "share_of_atoms": 0.6, "formation_energy_eV_per_atom": -0.723, "structure_is_from": "the Materials Project"}, {"formula": "Ca2NF", "space_group": "I4_1/amd", "share_of_atoms": 0.4, "formation_energy_eV_per_atom": -2.265, "structure_is_from": "the Materials Project"}], "energy_above_that_mixture_meV_per_atom": -8}, "notes_on_the_results": {"notes": ["With a gap as narrow as this crystal's, r²SCAN can put the wrong valley lowest, as it does in Ge.", "No moments survive from a start with parallel spins.", "The band gap is direct, at Γ.", "In r²SCAN, a gap as narrow as this crystal's is often half the real one, or less."]}, "run_times": {"relaxation_and_ground_state": ["The learned potential PET-MAD, first guess at the structure, which DFT may not use (10 atoms): 12 s on 4 vCPUs (AMD EPYC).", "r²SCAN single point, 2 runs (10 atoms): 6 s (6×6×6 k-mesh) and 11 s (4×4×4 k-mesh, spin-polarised) on 4 vCPUs (AMD EPYC).", "r²SCAN relaxation (10 atoms, 5×5×5 k-mesh, 5 steps): 10 s on 4 vCPUs (AMD EPYC).", "r²SCAN single point with band energies, 2 runs (10 atoms, 5×5×5 k-mesh): 5 s (bands at 2 k-points) and 10 s (bands at 29 k-points) on 4 vCPUs (AMD EPYC).", "Together these used 3.6 vCPU-minutes."]}}